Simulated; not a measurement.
{"formula": "Th3Sb4", "space_group": "I-43d", "property": "Seebeck coefficient against doping and temperature", "of": {"carriers": "electrons"}, "method": {"name": "Boltzmann equation at a constant relaxation time, on r²SCAN's bands with spin–orbit coupling and without rVV10", "program": "The DFT code and BoltzTraP2 26.3.1", "known_error": "In our tests on six undoped semimetals at 300 K, it had the wrong sign in four, and missed the measured coefficients by 9 to 177 μV/K. In later tests with the DFT code on ScAs and WSi₂, whose bands overlap by over 1 eV, it had the right signs, and missed their small coefficients by up to 7 μV/K. In our tests on 18 doped crystals with gaps under 1 eV in r²SCAN, it missed 76 measured coefficients by 24 μV/K in the median, and nine in ten by under 100."}, "notes": ["BoltzTraP2 interpolated the bands from 75 k-points that symmetry leaves distinct, and misses further points near the edges by about 2 meV.", "Each mass is that of one parabolic band with as many electrons and the same conductivity or Seebeck coefficient. Those are of the electrons alone, and count the undoped crystal's own among them.", "While one sign of carrier conducts, the coefficient depends on how the relaxation time changes with energy, and not on its length. The second set of values has scattering in proportion to the density of states, which in doped crystals missed measurements by more, nearly always falling short, and sometimes had the wrong sign.", "Doping only moves the Fermi level in the static crystal's bands, which is crude at 10²¹ per cm³. Phonon drag and polarons are left out, and whether the crystal can be so doped or so heated isn't calculated.", "The remaining notes are on the crystal's structure and ground state.", "The ground state's two gaps alone don't show whether spin–orbit coupling has inverted the bands.", "With spin–orbit coupling a gap in r²SCAN+rVV10 is usually too narrow, unless the bands are inverted, so it needn't be nearer the real one than the gap without."], "caution": "Some of these results are doubtful; see the notes after them.", "structure": {"cell": {"a": 9.423}, "sites": [["Th", "12a", 0.375, 0, 0.25], ["Sb", "16c", 0.0794, 0.0794, 0.0794]], "relaxed_in": "r²SCAN+rVV10", "starting_structure": "a measured one from the Crystallography Open Database"}, "values": {"net_doping_per_cm3": [1e+18, 1e+19, 1e+20, 1e+21], "seebeck_coefficient_microvolt_per_K": {"300 K": [-44, -186, -73, -34], "600 K": [-1, -39, -121, -71], "900 K": [3, -9, -92, -104]}, "seebeck_coefficient_with_scattering_by_density_of_states_microvolt_per_K": {"300 K": [-188, -161, -33, 13], "600 K": [-122, -123, -67, 30], "900 K": [-88, -88, -73, 21]}, "conductivity_over_relaxation_time_1e18_per_ohm_m_s": {"300 K": [0.38, 0.85, 6.7, 28], "600 K": [2.5, 2.6, 6.2, 28], "900 K": [5.8, 5.9, 7.2, 27]}, "undoped_seebeck_coefficient_microvolt_per_K": {"300 K": 7, "600 K": 4, "900 K": 4}, "undoped_seebeck_coefficient_with_scattering_by_density_of_states_microvolt_per_K": {"300 K": -177, "600 K": -122, "900 K": -88}, "undoped_conductivity_over_relaxation_time_1e18_per_ohm_m_s": {"300 K": 0.37, "600 K": 2.5, "900 K": 5.8}, "undoped_carriers_of_each_sign_per_cm3": {"300 K": 2.7e+18, "600 K": 2.3e+19, "900 K": 6.9e+19}, "fermi_level_above_the_conduction_band_bottom_eV": {"300 K": [-0.03, 0.01, 0.13, 0.39], "600 K": [0.0, 0.01, 0.11, 0.37], "900 K": [0.02, 0.03, 0.08, 0.34]}, "conductivity_mass_in_electron_masses": {"300 K": [0.36, 0.36, 0.42, 0.99], "600 K": [0.43, 0.43, 0.48, 1.0], "900 K": [0.56, 0.56, 0.6, 1.0]}, "seebeck_mass_in_electron_masses": {"300 K": [0.53, 0.53, 0.54, 1.1], "600 K": [0.55, 0.55, 0.57, 1.2], "900 K": [0.66, 0.66, 0.69, 1.3]}, "highest_power_factor_over_relaxation_time_1e10_W_per_m_K2_s": {"300 K": 4.3, "600 K": 14, "900 K": 29}, "doping_at_that_power_factor_per_cm3": {"300 K": 4e+19, "600 K": 1e+21, "900 K": 1e+21}, "seebeck_coefficient_at_that_power_factor_microvolt_per_K": {"300 K": -127, "600 K": -71, "900 K": -104}, "with_a_coefficient_of_at_least_100_microvolt_per_K": {"highest_power_factor_over_relaxation_time_1e10_W_per_m_K2_s": {"600 K": 9.6}, "doping_at_that_power_factor_per_cm3": {"600 K": 2e+20}, "seebeck_coefficient_at_that_power_factor_microvolt_per_K": {"600 K": -103}}, "gap_of_these_bands_eV": 0.1}, "ground_state": {"method": "r²SCAN+rVV10", "program": "dft", "energy_above_hull_meV_per_atom": 0, "magnetic_order": "none"}, "notes_on_the_results": {"notes": ["The undoped crystal's own electrons and holes change the coefficient by 10 μV/K or more up to 10¹⁹ per cm³ at 300 K, up to 10²⁰ at 600 K and up to 10²⁰ at 900 K, and the second set's often at heavier doping and lower temperature too. Those values, of which some even have their sign reversed, hang on the gap, and on giving electrons and holes the same relaxation time. r²SCAN usually makes a gap too narrow. HSE06 gives these bands a gap of 0.07 eV.", "The bands have a gap of 0.10 eV, against a gap of 0.25 eV without spin–orbit coupling. A narrow gap or an overlap can change much with the method, and these results with it. r²SCAN puts empty f bands too low and filled ones too high, so these results would be unreliable if the narrow f bands of Th lay near a band edge, which this calculation doesn't tell.", "Within 0.3 eV of their bottom, the conduction bands have minima at Γ (one valley, shared by 2 bands).", "The undoped values hang on the gap, and the coefficient above all on the assumption that electrons and holes have the same relaxation time. At 300, 600 and 900 K the two sets disagree even in its sign, so the bands alone don't settle it.", "The highest power factor is sought among the dopings of 10¹⁷ to 10²¹ per cm³ that give the coefficient the carriers' own sign, and leave the Fermi level within 0.5 eV of the gap. At 600 and 900 K it is still rising at one of those limits. At 600 K its coefficient is under 100 μV/K in size, so the carriers' own conduction of heat would leave a poor thermoelectric.", "The remaining notes are on the crystal's structure and ground state.", "In r²SCAN+rVV10, a gap as narrow as this crystal's is often half the real one, or less."]}, "run_times": {"this_property": ["r²SCAN single point, 2 runs (14 atoms): 10 s (3×3×3 k-mesh) and 19 s (5×5×5 k-mesh) on 4 vCPUs (AMD EPYC).", "r²SCAN single point with band energies, 4 runs (14 atoms, 4×4×4 k-mesh): from 29 s (bands at 14 k-points) to 41 s (bands at 33 k-points) on 4 vCPUs (AMD EPYC), summing to 2.4 min.", "r²SCAN+SOC single point with band energies, 3 runs (14 atoms, 4×4×4 k-mesh): from 51 s (bands at 10 k-points) to 71 s (bands at 37 k-points) on 16 vCPUs, summing to 3.0 min.", "BoltzTraP2, band interpolation and Boltzmann transport (14 atoms, 30 bands, 75 irreducible k-points): 5 s on 4 vCPUs (Intel Xeon).", "BoltzTraP2, band interpolation and search for valleys (14 atoms, 30 bands, 75 irreducible k-points): 3 s on 4 vCPUs (Intel Xeon).", "Together these used 60 vCPU-minutes."]}}